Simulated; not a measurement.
{"guest": "Mo", "face": "IrAl(110)", "about": "Mo in place of Al, from the face inwards. That bears on whether it gathers at the face of a growing film of IrAl, or is buried in it. The face was cut from the crystal with a = 3.01 Å, with Al and Ir outermost.", "method": "Plane-wave PAW DFT in VASP 6.6.1, with its usual datasets at 450 eV. rev-vdW-DF2 made the structures, from the proposals of the learned potential PET-MAD. RPBE, BEEF-vdW and r²SCAN+rVV10 are single points on those, with all lengths scaled to each one's own lattice. The face is an ideal one, in a small cell with no other defect, and energies are electronic unless they say otherwise. The slab is Al24Ir24, 10.8 Å thick with its lowest 16 atoms held, in a cell of 0.51 nm² by 24.1 Å. Its k-mesh is 3×3 for structures and 5×5 for energies, which are extrapolated from a Gaussian smearing of 0.2 eV, and have a dipole correction. The slab's runs have no spin, and each state was tested for a magnet from one start in rev-vdW-DF2. Against rev-vdW-DF2's, lengths are +0.8% in RPBE, +0.5% in BEEF-vdW, -0.5% in r²SCAN+rVV10. The guest is counted from solid Mo, and the atom that it replaces from solid Al, which needn't be in equilibrium with this compound.", "search": "One Al atom was replaced in each of 3 of its planes. At each site, PET-MAD relaxed 32 starts up to 1.5 Å off the site, and DFT the lowest one or two that stayed within 2.4 Å of it and left the other atoms on theirs. Any structure in which whole planes of the film had slid was set aside, even if lower, since these values are for the unfaulted film. The guest may be lower between the atoms, on top of the face, or where a neighbour has filled the site, none of which is sought here, and nor is any barrier.", "known_errors": ["Our check against measurements, mostly quoted ones, had only lone atoms in pure metals, with no halogen and only two on a lattice site. It added the interstitials' zero-point energies. For the deepest H's energy against the enthalpy of solution in the bulk, in 14 cases (H), rev-vdW-DF2 was off by a mean 0.11 eV (24% of their mean size), and by 21% in the changes between them, which met our mark. The first figure is 42% in RPBE, 52% in BEEF-vdW and 23% in r²SCAN+rVV10. For the face's state against the deepest, beside the enthalpy of segregation, in 15 cases (C, S, Si and H), rev-vdW-DF2 was off by a mean 0.29 eV (23% of their mean size), and by 56% in the changes between them, which missed our mark. The first figure is 25% in RPBE, 25% in BEEF-vdW and 30% in r²SCAN+rVV10. Those on a lattice site were off by 0.70 eV (50%) and 0.75 eV (79%), against measurements that we had marked beforehand as weak.", "In random samples, the differences between a case's states and tops moved by a mean 0.01 eV (1% of their mean size) and at most 0.10 eV, in 174 cases, with two more k-points each way in rev-vdW-DF2. Lone atoms' formation energies then moved by a mean 0.01 eV (1% of their mean size) and at most 0.14 eV, in 171 cases. The Bader charges' grid wasn't tested.", "Our DFT code, a second code with its own datasets, differed on the energies between states and tops by a mean 0.02 eV (1% of their mean size) and at most 0.14 eV, in 122 cases, and in r²SCAN+rVV10 by a mean 0.02 eV (1% of their mean size) and at most 0.15 eV, in 122 cases. It didn't repeat the formation energies.", "On lattice sites, a larger slab moved those differences in rev-vdW-DF2 by a mean 0.11 eV (13% of their mean size) and at most 0.53 eV, in 18 cases, and the formation energies by a mean 0.09 eV (5% of their mean size) and at most 0.59 eV, in 20 cases.", "Between the atoms, a larger slab moved those differences in rev-vdW-DF2 by a mean 0.08 eV (4% of their mean size) and at most 0.37 eV, in 9 cases, and the formation energies by a mean 0.05 eV (4% of their mean size) and at most 0.20 eV, in 9 cases.", "With three times the starts, on the same potential, 1 of 119 states and 1 of 15 tops were new or over 0.05 eV lower."], "sites": [{"site_under_the_outermost_atoms_Å": 0.0, "the_guest_lies": "in the site", "formation_energy_eV": {"rev-vdW-DF2": 2.39, "RPBE": 2.24, "BEEF-vdW": 2.36, "r²SCAN+rVV10": 2.46, "range": "0.22 eV, 9% of their mean size", "signs": "agree"}, "energy_over_that_at_4.4_Å_eV": {"rev-vdW-DF2": -1.01, "RPBE": -1.07, "BEEF-vdW": -1.06, "r²SCAN+rVV10": -1.32, "range": "0.31 eV, 28% of their mean size", "signs": "agree"}, "in_rev-vdW-DF2": {"move_off_the_site_Å": 0.08, "height_over_the_clean_face's_outermost_atoms_Å": -0.08, "nearest_neighbours_Å": {"Ir": [2.62, 2.62, 2.62, 2.62, 2.67, 2.67], "Al": [2.99, 2.99, 3.05, 3.05]}, "bader_charge_e": 0.89, "largest_move_of_a_film_atom_Å": 0.13, "it_and_its_neighbours_Å": "Mo 0.00 0.00 -0.08; Ir -0.01 2.62 -0.24; Ir -2.47 -0.87 -0.24; Ir 0.01 -2.62 -0.24; Ir 2.47 0.87 -0.24; Ir -1.22 0.86 -2.29; Ir 1.22 -0.86 -2.29; Al -2.43 1.72 0.12; Al 2.43 -1.72 0.12; Al 1.25 1.76 -2.25; Al -1.25 -1.76 -2.25"}}, {"site_under_the_outermost_atoms_Å": 2.2, "the_guest_lies": "in the site", "formation_energy_eV": {"rev-vdW-DF2": 2.52, "RPBE": 2.44, "BEEF-vdW": 2.57, "r²SCAN+rVV10": 2.73, "range": "0.29 eV, 11% of their mean size", "signs": "agree"}, "energy_over_that_at_4.4_Å_eV": {"rev-vdW-DF2": -0.89, "RPBE": -0.87, "BEEF-vdW": -0.85, "r²SCAN+rVV10": -1.05, "range": "0.20 eV, 22% of their mean size", "signs": "agree"}, "in_rev-vdW-DF2": {"move_off_the_site_Å": 0.18, "height_over_the_clean_face's_outermost_atoms_Å": -2.06, "nearest_neighbours_Å": {"Ir": [2.47, 2.47, 2.62, 2.62, 2.62, 2.62, 2.79, 2.79], "Al": [3.0, 3.0]}, "bader_charge_e": 1.06, "largest_move_of_a_film_atom_Å": 0.13, "it_and_its_neighbours_Å": "Mo 0.00 0.00 -2.06; Ir 1.27 -0.90 -0.14; Ir -1.27 0.90 -0.14; Ir 0.00 2.61 -2.32; Ir -2.46 -0.86 -2.32; Ir 2.46 0.86 -2.32; Ir 0.00 -2.61 -2.32; Ir -1.23 0.87 -4.42; Ir 1.23 -0.87 -4.42; Al 2.45 -1.73 -2.24; Al -2.45 1.73 -2.24"}}, {"site_under_the_outermost_atoms_Å": 4.4, "the_guest_lies": "in the site", "formation_energy_eV": {"rev-vdW-DF2": 3.41, "RPBE": 3.31, "BEEF-vdW": 3.43, "r²SCAN+rVV10": 3.78, "range": "0.47 eV, 13% of their mean size", "signs": "agree"}, "in_rev-vdW-DF2": {"move_off_the_site_Å": 0.1, "height_over_the_clean_face's_outermost_atoms_Å": -4.3, "nearest_neighbours_Å": {"Ir": [2.55, 2.55, 2.63, 2.63, 2.63, 2.63, 2.69, 2.69], "Al": [2.99, 2.99, 3.02, 3.02, 3.1, 3.1]}, "bader_charge_e": 1.01, "largest_move_of_a_film_atom_Å": 0.14, "it_and_its_neighbours_Å": "Mo 0.00 0.00 -4.30; Ir -1.24 0.88 -2.25; Ir 1.25 -0.88 -2.25; Ir 0.00 -2.62 -4.40; Ir -2.47 -0.88 -4.40; Ir 2.47 0.88 -4.40; Ir 0.00 2.62 -4.40; Ir 1.23 -0.87 -6.52; Ir -1.23 0.87 -6.52; Al 2.44 -1.73 -4.37; Al -2.44 1.73 -4.37; Al -1.24 -1.75 -2.17; Al 1.24 1.76 -2.17; Al 1.23 1.74 -6.54; Al -1.23 -1.74 -6.54"}}], "run_times": ["rev-vdW-DF2 single points on a crystal at several volumes in VASP, 3 runs (1 to 2 atoms): 353 to 395 s each on 16 vCPUs (AMD EPYC).", "RPBE single points on a crystal at several volumes in VASP, 3 runs (1 to 2 atoms): 19 to 25 s each on 16 vCPUs (AMD EPYC).", "BEEF-vdW single points on a crystal at several volumes in VASP, 3 runs (1 to 2 atoms): 347 to 438 s each on 16 vCPUs (AMD EPYC).", "r²SCAN+rVV10 single points on a crystal at several volumes in VASP, 3 runs (1 to 2 atoms): 94 to 107 s each on 16 vCPUs (AMD EPYC).", "a search with the learned potential PET-MAD, 4 runs (48 atoms): 30 to 65 s each on 16 vCPUs (AMD EPYC, Intel Xeon).", "rev-vdW-DF2 relaxation of a slab in VASP, with the learned potential PET-MAD choosing the steps, 5 runs (48 atoms): 238 to 588 s each on 16 vCPUs (AMD EPYC, Intel Xeon).", "rev-vdW-DF2 single point on a slab in VASP, with Bader's charges by critic2, 4 runs (48 atoms): 331 to 367 s each on 16 vCPUs (AMD EPYC).", "RPBE, BEEF-vdW and r²SCAN+rVV10 single points on a slab in VASP, 4 runs (48 atoms): 1,308 to 2,104 s each on 16 vCPUs (AMD EPYC, Intel Xeon).", "rev-vdW-DF2 test for spin in VASP, 4 runs (48 atoms): 653 to 814 s each on 16 vCPUs (AMD EPYC)."]}